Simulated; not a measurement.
{"formula": "LaAuAl4Si2", "space_group": "R-3m", "property": "relaxed structure and formation energy", "method": {"name": "r²SCAN", "program": "our DFT code", "known_error": "On alloys and other crystals with few anions or none in our tests, it missed measured formation enthalpies by 0.05 eV per atom and volumes by 1.5% on average. Its competing phases and elements may have used one too. Put on one zero, their energies agreed within 0.13 meV per atom in nine of ten, but about one magnetic run in fifty ended in another state."}, "notes": ["A learned potential took the relaxation's first steps, and DFT finished it. No distortion of lower symmetry was looked for, except any that an order of spins or orbitals brings, so the crystal may be unstable against one.", "The values with spin–orbit coupling rest on a further run, with no atom moved. All the others leave it out. In our tests on six compounds, our DFT code and VASP differed by 0.01 eV per atom on average in the coupling's effect on the formation energy.", "The hull is built from a list of measured and predicted phases of these elements, in the same method. Most of those were relaxed by a learned potential and then loosely by DFT, which in a few left the potential's cell as it was.", "In our tests the cohesive energies of 22 transition metals missed by 0.4 eV per atom on average, and a compound carries its elements' errors in proportion.", "The states at the Fermi level are averaged over about 0.1 eV.", "A label such as Al1 counts that element's sites, in the structure's order.", "The formation energy is relative to double hcp La, fcc Au, fcc Al and diamond Si.", "Our list of phases has no other structure of this formula, so none was compared."], "values": {"formation_energy_eV_per_atom": -0.483, "energy_above_hull_meV_per_atom": 0, "cohesive_energy_eV_per_atom": 4.37, "band_gap_eV": 0.0, "states_at_fermi_level_per_eV_per_atom": 0.22, "unenhanced_sommerfeld_coefficient_mJ_per_K2_per_mol_of_atoms": 0.52, "density_g_per_cm3": 5.08, "volume_Å3_per_atom": 20.42, "magnetic_order": "none", "formation_energy_with_spin_orbit_eV_per_atom": -0.501, "band_gap_with_spin_orbit_eV": 0.0, "states_at_fermi_level_with_spin_orbit_per_eV_per_atom": 0.22, "dimensions_of_bonding": 3, "is_polar": false, "nearest_neighbours_Å": {"Al–Si": 2.56, "Au–Al": 2.57, "La–Si": 3.1}, "neighbours": {"La": "6 Si at 3.10 Å and 6 Al at 3.64 Å", "Au": "8 Al (6 at 2.57 and 2 at 2.60 Å) [cube]", "Al1": "3 Au at 2.57 Å, 1 Si at 2.57 Å and 6 Al (3 at 2.93 and 3 at 3.02 Å)", "Al2": "3 Si at 2.56 Å, 1 Au at 2.60 Å, 3 Al at 3.02 Å and 3 La at 3.64 Å", "Si": "4 Al (3 at 2.56 and 1 at 2.57 Å) and 3 La at 3.10 Å"}, "lowest_mixture_of_other_formulas": [{"formula": "La2AuAl6Si4", "space_group": "R-3m", "share_of_atoms": 0.542, "formation_energy_eV_per_atom": -0.474, "structure_is_by_analogy": true}, {"formula": "LaAu2Al4Si", "space_group": "P4/nmm", "share_of_atoms": 0.333, "formation_energy_eV_per_atom": -0.668, "structure_is_from": "OQMD"}, {"formula": "Al", "share_of_atoms": 0.083}, {"formula": "Si", "share_of_atoms": 0.042}], "energy_above_that_mixture_meV_per_atom": -4}, "structure": {"cell": {"a": 4.216, "c": 31.844}, "sites": [["La", "3a", 0, 0, 0], ["Au", "3b", 0, 0, 0.5], ["Al", "6c", 0, 0, 0.1922], ["Al", "6c", 0, 0, 0.4183], ["Si", "6c", 0, 0, 0.2729]], "relaxed_in": "r²SCAN", "before_relaxation": {"source": "a guess, made by putting other elements into another crystal's structure, and relaxing or resizing it with learned potentials", "space_group": "R-3m", "cell": {"a": 4.231, "c": 31.472}, "sites": [["La", "3a", 0, 0, 0], ["Au", "3b", 0, 0, 0.5], ["Al", "6c", 0, 0, 0.1921], ["Al", "6c", 0, 0, 0.4171], ["Si", "6c", 0, 0, 0.2726]]}}, "notes_on_the_results": {"notes": ["The relaxed crystal is itself among the listed phases, one built by analogy with a form of NdAuAl₄Ge₂.", "No lower state came from starting with parallel or opposed spins.", "Its electrons could fill whole bands, but these overlap the next by at least 1.39 eV."]}, "run_times": {"relaxation_and_ground_state": ["The learned potential PET-MAD, first guess at the structure, which DFT may not use (8 atoms): 11 s on 4 vCPUs (Intel Xeon).", "Our DFT code, r²SCAN single point, 6 runs (8 atoms): from 7 s (242 k-points, light settings) to 16 s (675 k-points) on 4 vCPUs (AMD EPYC), summing to 65 s.", "Our DFT code, r²SCAN single point, 3 runs (16 atoms, spin-polarised, light settings): from 9 s (121 k-points) to 14 s (196 k-points) on 16 vCPUs (AMD EPYC), summing to 36 s.", "Our DFT code, r²SCAN relaxation (8 atoms, 338 k-points, 5 steps): 11 s on 16 vCPUs (AMD EPYC).", "Our DFT code, r²SCAN single point with band energies (8 atoms, 338 k-points, bands at 165 k-points): 7 s on 16 vCPUs (AMD EPYC).", "Our DFT code, r²SCAN single point with density of states (8 atoms, 121 k-points, 968-point k-mesh for the density of states): 10 s on 4 vCPUs (AMD EPYC).", "Our DFT code, r²SCAN+SOC single point with density of states (8 atoms, 121 k-points, 968-point k-mesh for the density of states): 11 s on 16 vCPUs (AMD EPYC).", "Together these used 23 vCPU-minutes."]}}